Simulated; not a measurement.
{"formula": "Ra2Fe2O5", "space_group": "P4/mmm", "property": "band gap", "method": {"name": "HSE06, without phonons or spin–orbit coupling, but for the values that name the coupling", "program": "dft", "known_error": "In our tests on 44 magnetic insulators of 3d metals, HSE06 missed the measured gap, mostly an edge of absorption, by 0.7 eV on average, and was usually too wide."}, "notes": ["Whether the gap is direct is judged in the zone of the magnetic cell, which is twice as large as the crystal's primitive cell and folds its bands.", "That is with the moments along c, and is only an estimate, since a magnet's band edges may be other states in the two methods.", "The remaining notes are on the crystal's structure and ground state.", "Nearly all the compounds of Ra from which the hull is built are copies of like elements' compounds, so a missing competing phase is likelier than usual.", "r²SCAN+U can choose the wrong magnetic order, or give one to a crystal that really has none."], "caution": "The crystal's structure or ground state is in some doubt; see the notes after the results.", "structure": {"cell": {"a": 4.027, "c": 8.379}, "sites": [["Ra", "1a", 0, 0, 0], ["Ra", "1b", 0, 0, 0.5], ["Fe", "2h", 0.5, 0.5, 0.2271], ["O", "1c", 0.5, 0.5, 0], ["O", "4i", 0, 0.5, 0.2661]], "relaxed_in": "r²SCAN+U (U = 2.5 eV on Fe)", "starting_structure": "a guess, made by putting other elements into another crystal's structure, with its cell estimated from like compounds, by learned potentials and a fit to DFT's volumes"}, "values": {"band_gap_eV": 2.41, "gap_type": "indirect", "least_direct_gap_eV": 2.46, "band_gap_with_spin_orbit_eV": 2.42, "sizes_of_the_largest_moments_within_atomic_spheres_μB": {"Fe": 3.8}}, "ground_state": {"method": "r²SCAN+U", "program": "dft", "energy_above_hull_meV_per_atom": 45, "band_gap_eV": 1.43, "band_gap_with_spin_orbit_eV": 1.44, "magnetic_order": "antiferromagnetic"}, "notes_on_the_results": {"notes": ["The gap with spin–orbit coupling is HSE06's, plus the 0.01 eV that the coupling adds to the gap in r²SCAN+U on this structure.", "The remaining notes are on the crystal's structure and ground state.", "Another structure of this formula, one built by analogy with a form of Ba₂Fe₂O₅, in space group Imma, lies 31 meV per atom below the crystal."]}, "run_times": {"this_property": ["HSE06 single point with band energies (18 atoms, 32 k-points, bands at 1 k-point, spin-polarised): 36 s on 32 vCPUs (Intel Xeon)."]}}